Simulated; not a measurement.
{"formula": "Pd3BiSe", "space_group": "Imma", "property": "optical response and colour of a metal", "method": {"name": "r²SCAN", "program": "dft", "known_error": "In our tests on 21 metals, its reflectance near 633 nm missed the measured one by 4 percentage points in the median, but by 19 to 28 in copper, TiN and AuAl₂, and in an earlier test by 38 in VN."}, "notes": ["The spectrum is that of independent particles, without local fields or spin–orbit coupling. The free electrons' damping isn't calculated, but taken as 0.1 eV. The transitions between bands are smeared by 0.1 eV, and their lifetimes, which would smooth peaks and dips, are left out.", "A reflectance is a flat surface's at normal incidence, and the colour is that of its mirror reflection in daylight. They and ε are means over polarisations. The film is free-standing and has that mean ε, and the sunlight is AM1.5G. The sphere is far smaller than the wavelength, and a value for a range is a mean over photon energy.", "The lowest plasmon is taken as the first energy at which ε₁ rises through zero with an ε₂ under 2, or under 5 if that zero is sharp. The strongest peak of energy loss can lie far higher. Over 8 eV ε₁ often grazes zero, so the plasmon can be many eV wide, and another zero could have counted. Its energy hasn't been tested against measurement."], "values": {"unscreened_plasma_energy_of_free_electrons_eV": 4.19, "least_unscreened_plasma_energy_over_polarisations_eV": 3.6, "polarisation_of_plasmon_and_onset": "along c", "lowest_plasmon_eV": 14.1, "interband_onset_eV": null, "reflectance_percent": {"450 nm": 46, "550 nm": 56, "633 nm": 60, "650 nm": 61}, "permittivity_at_633_nm": {"ε1": -6.8, "ε2": 17}, "interband_ε2": {"0.5 eV": 71, "0.75 eV": 55, "1 eV": 36, "1.25 eV": 28, "1.5 eV": 24, "2 eV": 17, "3 eV": 11, "5 eV": 6.2}, "plasmonic_quality_−ε1/ε2_at_633_nm": 0.39, "colour_CIELAB": {"L*": 80, "a*": 0, "b*": 10, "C*": 10}, "sunlight_absorbed_by_an_opaque_piece_percent": 38, "daylight_through_a_10_nm_film_percent": 30, "width_of_hyperbolic_range_eV": 0.0, "absorption_of_a_small_sphere_in_water_um2_per_um3": {"400 to 700 nm": 21, "700 to 1350 nm": 5.1}, "mean_interband_ε2_from_800_to_2500_nm": 40}, "structure": {"cell": {"a": 5.918, "b": 8.333, "c": 7.948}, "sites": [["Pd", "4e", 0, 0.25, 0.2063], ["Pd", "8g", 0.25, 0.5365, 0.25], ["Bi", "4e", 0, 0.25, 0.5513], ["Se", "4a", 0, 0, 0]], "relaxed_in": "r²SCAN", "starting_structure": "a calculated one from the Alexandria database"}, "ground_state": {"method": "r²SCAN", "program": "dft", "energy_above_hull_meV_per_atom": 106, "magnetic_order": "none"}, "notes_on_the_results": {"notes": ["The free electrons' plasma energy is 4.19 eV (3.6 along a, 4.1 along b and 4.8 along c). The plasmon is given for light polarised along c, where the crystal conducts best. That polarisation's ε₁ first rises through zero at 7.60 eV, but with an ε₂ of 3.6 that is too damped to count as a plasmon. With such a loss a zero counts only if its width is under a fifth of its energy, and this one's width is more than that energy. The lowest zero that is sharp, or has little loss, is the plasmon at 14.10 eV.", "For light polarised along c, the ε₂ of the transitions between bands is already over 1 at 0.3 eV, the lowest energy that is looked at, so no onset is given. A clear window, in which it stays under 1 just above the plasmon, is looked for only where the plasmon lies under 5 eV.", "At 633 nm, depending on the polarisation, it reflects 60% along a, 58% along b and 63% along c, a contrast of 5 points.", "The absorption of a small sphere of it in water has no strong, clear peak between 0.5 and 5 eV, but rises to 79 μm² per μm³ by 5 eV. The sphere's plasmon needs ε₁ near −3.5 and a small ε₂.", "From 6.67 eV to 7.60 eV, ε₁ is negative for one polarisation and positive for another, and that is the widest of several such stretches. But to count as hyperbolic it has to be larger in size than ε₂ in both, and no such range is 0.05 eV wide. Within that stretch it comes nearest at 6.80 eV, where ε is −0.29 + 3.2i along a, 0.17 + 3.4i along b and −0.83 + 3.5i along c."]}, "run_times": {"this_property": ["r²SCAN single point with independent-particle optics (10 atoms, 320 k-points, 80-point k-mesh for the optics, 173 bands, k·p interpolation between the k-points): 3.1 min on 4 vCPUs (Intel Xeon)."]}}